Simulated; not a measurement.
{"formula": "AgTeS", "space_group": "P1", "property": "band gap", "method": {"name": "HSE06, without phonons or spin–orbit coupling, but for the values that name the coupling", "program": "dft", "known_error": "In our tests on 80 compounds of Cu or Ag, HSE06 missed the measured gap by 0.35 eV on average, and was usually too narrow."}, "notes": ["HSE06's band edges were sought on its k-mesh, at points where the ground state's bands lie at or near their edges, and where its own levels pointed to a narrower gap. So a place that symmetry doesn't fix is usually taken from those bands, and is only rough.", "The change that spin–orbit coupling makes to the gap is from HSE06 made self-consistent with it.", "Coordinates of k are in the reciprocal axes of the conventional cell."], "caution": "The crystal's structure or ground state is in some doubt; see the notes after the results.", "structure": {"cell": {"a": 4.841, "b": 5.374, "c": 6.514, "alpha": 83.49, "beta": 72.12, "gamma": 63.93}, "sites": [["Ag", "1a", 0, 0, 0], ["Ag", "1a", 0.344, 0.3621, 0.2244], ["Te", "1a", 0.0507, 0.4879, 0.8605], ["Te", "1a", 0.7117, 0.6742, 0.5048], ["S", "1a", 0.4895, 0.8399, 0.1662], ["S", "1a", 0.6002, 0.2688, 0.559]], "relaxed_in": "r²SCAN+rVV10", "starting_structure": "a calculated one from the Alexandria database"}, "values": {"band_gap_eV": 0.82, "gap_type": "indirect", "valence_top_at": "zone-boundary point k = (0.5, 0.5, 0)", "conduction_bottom_at": "near k = (0.15, 0.49, 0.33)", "least_direct_gap_eV": 1.01, "least_direct_gap_at": "zone-boundary point k = (0.5, 0.5, 0)", "band_gap_with_spin_orbit_eV": 0.78, "least_direct_gap_with_spin_orbit_eV": 1.03}, "ground_state": {"method": "r²SCAN+rVV10", "program": "dft", "energy_above_hull_meV_per_atom": 98, "band_gap_eV": 0.4, "band_gap_with_spin_orbit_eV": 0.37, "magnetic_order": "none"}, "notes_on_the_results": {"notes": ["The remaining notes are on the crystal's structure and ground state.", "Started from a learned potential's guess instead, DFT relaxes the crystal into another form, with space group P1 and 23.85 Å³ per atom, which is 41 meV per atom lower, and which the energy above the hull doesn't count."]}, "run_times": {"this_property": ["HSE06 single point with band energies, 2 runs (6 atoms): 15 s (36 k-points, bands at 3 k-points) and 27 s (120 k-points, bands at 10 k-points) on 16 vCPUs (AMD EPYC).", "HSE06 single point (6 atoms, 120 k-points): 24 s on 16 vCPUs (AMD EPYC).", "HSE06+SOC single point with band energies (6 atoms, 36 k-points, bands at 3 k-points): 78 s on 16 vCPUs (AMD EPYC).", "Together these used 38 vCPU-minutes."]}}